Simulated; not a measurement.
{"formula": "MoSeS", "space_group": "P-3m1", "property": "point defect", "of": {"defect": "Se on Mo's site"}, "method": {"name": "r²SCAN+rVV10 supercell at one k-point, searched from several starting structures in PBEsol, corrected for its size, and set against HSE06's band edges", "program": "VASP 6.6.1, with our DFT code for the band edges and the permittivity, and pydefect 0.10.1 for the correction", "known_error": "This sort of defect wasn't checked systematically, but donors' levels deeper than 0.1 eV were 0.4 eV from measured ones on average, and anion vacancies' 0.6 eV; formation energies were 0.5 eV off for Schottky and Frenkel pairs, nearly all in halides, and a like calculation of neutral oxygen vacancies was 0.8 eV off."}, "notes": ["Charges from +2 to −2 were calculated, in a supercell of 54 atoms whose images lie 9.7 Å apart. There, at one mean-value k-point, away from Γ, VASP relaxed 21 defect structures with PBEsol, and then, with r²SCAN+rVV10, the best at each charge that the defect held. A relaxation stops, often at its first step in the second functional, once it is predicted to gain under 4 meV more in the first or 8 meV in the second, and that gain is counted. One that runs out of steps may have up to 50 meV left. The size correction (after Kumagai and Oba) uses a static permittivity of 6.1 to 15.8 by axis."], "caution": "Some of these results are doubtful; see the notes after them.", "values": {"host_band_gap_eV": 1.29, "stable_charges": [0, -1, -2], "further_charges_may_be_stable": true, "transition_levels": [{"charges": "0/-1", "above_valence_band_eV": 0.61, "below_conduction_band_eV": 0.68}, {"charges": "-1/-2", "above_valence_band_eV": 1.18, "below_conduction_band_eV": 0.11}], "formation_energy_with_fermi_level_at_valence_band_top_eV": {"+2": 3.99, "+1": 3.71, "0": 3.5, "-1": 4.12, "-2": 5.29}, "formation_energy_with_fermi_level_in_mid_gap_eV": 3.47, "growth_for_these_energies": {"favours_the_defect": "most", "chemical_potentials_from_elements_at_0_K_eV": {"Se": 0.0, "Mo": -2.27}, "in_equilibrium_with": ["the phases into which the crystal would decompose, in its place", "elemental Se", "solid MoS₂ from the Materials Project", "solid Mo₃Se₄S₂ from our own calculations"]}, "opposite_growth": {"chemical_potentials_from_elements_at_0_K_eV": {"Se": -1.13, "Mo": 0.0}, "in_equilibrium_with": ["the phases into which the crystal would decompose, in its place", "elemental Mo", "solid MoS₂ from the Materials Project", "solid Mo₃Se₄S₂ from our own calculations"], "adds_to_formation_energy_eV": 3.4}, "unpaired_electrons": {"0": 0, "-1": 1, "-2": 0}, "capture_of_a_carrier": {"charge_before": 0, "captures": "electron", "zero_phonon_line_eV": 0.68, "relaxation_energy_eV": 0.07, "mean_phonon_energy_meV": null, "huang_rhys_factor": null, "classical_barrier_to_nonradiative_capture_eV": null, "emission_peak_if_radiative_eV": 0.61, "emission_width_at_300_K_eV": 0.14}}, "structure": {"cell": {"a": 3.241, "c": 12.871}, "sites": [["Mo", "2c", 0, 0, 0.2375], ["Se", "2d", "1/3", "2/3", 0.3688], ["S", "2d", "1/3", "2/3", 0.1193]], "relaxed_in": "r²SCAN+rVV10", "starting_structure": "a calculated one from the Materials Project"}, "ground_state": {"method": "r²SCAN+rVV10", "program": "our DFT code", "energy_above_hull_meV_per_atom": 16, "magnetic_order": "none"}, "notes_on_the_results": {"notes": ["Aligned by the mean electrostatic potential, HSE06's valence-band top lies 0.25 eV below r²SCAN+rVV10's, and its conduction-band bottom 0.19 eV above r²SCAN+rVV10's, whose gap is 0.86 eV with the supercell's settings. Unless it is said below, a deep level stays put while those edges move, so its depth changes by that edge's shift.", "No positive state was found to be stable in the gap (though the crossing (+1/0) lies only 0.21 eV inside the valence band).", "At a charge of 0, it has 3 S at 2.37 to 2.85 Å, 2 Se at 2.52 Å and 2 Mo at 2.72 Å, where Mo had 3 S at 2.41 Å and 3 Se at 2.52 Å (of which 1 Se is now 3.34 Å away), and lies 0.7 Å off the site. At a charge of −1, with one unpaired electron and 70% of the atoms' spin on two Mo, it has 2 S at 2.37 Å, 2 Se at 2.54 Å and 2 Mo at 2.73 Å, where Mo had 3 S at 2.41 Å and 3 Se at 2.52 Å (of which 1 Se is now 3.24 Å away and 1 S is now 2.92 Å away), and lies 0.7 Å off the site. At a charge of −2, it has 2 S at 2.35 Å, 2 Se at 2.58 Å and 2 Mo at 2.74 to 2.78 Å, where Mo had 3 S at 2.41 Å and 3 Se at 2.52 Å (of which 1 Se is now 3.24 Å away and 1 S is now 2.89 Å away), and lies 0.7 Å off the site.", "These energies put the crystal 16 meV per atom above its competing phases of other formulas, which is within the functional's error, so it is taken as level with them, which narrows the chemical potentials' range or fixes them.", "At a charge of 0 the defect can capture an electron from the conduction-band bottom, which frees 0.68 eV. The atoms then move, by 2.0 amu^½ Å in mass-weighted distance, and give 0.07 eV to phonons, so the emission peaks at 0.61 eV. They relax too little within the cell for the phonons' energy to be told from noise, but by a classical estimate the band is 0.14 eV wide at half its height at 300 K. As it came, that energy is 23 meV, for a Huang–Rhys factor of 2.9, which is only for information. The two states' parabolas cross 1.4 eV up, which is the classical barrier to capture without light. Any error in HSE06's gap passes into these energies. With so little relaxation the barrier can't be told from noise either. In our tests in GaN, this method's emission peaks were 0.15 to 0.9 eV too low.", "That near the conduction-band bottom, and at so high a charge, (−1/−2) may not lie in the gap at all, given the error of the correction for the cell's size.", "These further numbers aren't settled. At a charge of −1 the search for a trapped hole found one that is bound by 0.92 eV, but only 20% of it lies on its leading atom. The distortion that traps the hole costs 0.06 eV, so that its light would peak at 0.32 eV.", "The charge +1 would be stable if its energy weren't taken to move with the valence-band top from r²SCAN to HSE06. In our runs HSE06 gave about two thirds of such defects a positive charge, so any level near that band may be wrong, and +1 may be stable.", "At a charge of +2 and +1, where it isn't stable, the last carriers may be the band's own, which only so small a cell holds near the defect. The level (−1/−2) lies inside r²SCAN's own conduction band, and would leave the gap if it moved with that edge to HSE06's. Only the nearest neighbours are listed, so longer bonds may be left out.", "The remaining notes are on the crystal's structure and ground state.", "At its size, the gap in r²SCAN+rVV10 is typically 20 to 40% too narrow, by our tests, and can be under half the real one."]}, "run_times": {"this_property": ["Our DFT code, r²SCAN single point, 2 runs (6 atoms): 4 s (98 k-points) and 16 s (432 k-points) on 4 vCPUs.", "Our DFT code, r²SCAN single point with band energies, 4 runs (6 atoms, 225 k-points): from 3 s (bands at 21 k-points) to 8 s (bands at 31 k-points) on 4 vCPUs, summing to 25 s.", "Our DFT code, HSE06 single point with band energies (6 atoms, 225 k-points, bands at 3 k-points): 1.7 min on 16 vCPUs (Intel Xeon).", "Our DFT code, HSE06 single point (6 atoms, 225 k-points): 18 s on 16 vCPUs (AMD EPYC).", "Our DFT code, r²SCAN DFPT Γ-point phonons, permittivity and Born charges with their ground state (6 atoms, 225 k-points, further k-points of its own for the field's response): 49 s on 4 vCPUs (Intel Xeon 6975P-C).", "pydefect, finite-size charge corrections, 29 runs: 2 to 4 s each on 4 vCPUs, summing to 67 s.", "Its runs, timed or not, include those on the perfect crystal, and any on an element, but not those behind its hull of competing phases."]}}